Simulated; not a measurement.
{"formula": "Cs5CdNi4F15", "space_group": "P6_3/mmc", "property": "band gap", "method": {"name": "HSE06, without phonons or spin–orbit coupling", "program": "dft", "known_error": "In our tests on 44 magnetic insulators of 3d metals, HSE06 missed the measured gap, mostly an edge of absorption, by 0.7 eV on average, and was usually too wide."}, "notes": ["Excitations within a partly filled d shell can absorb light far below this gap.", "The remaining notes are on the crystal's structure and ground state.", "r²SCAN+U can choose the wrong magnetic order, or give one to a crystal that really has none."], "structure": {"cell": {"a": 6.214, "c": 25.199}, "sites": [["Cs", "2c", "1/3", "2/3", 0.25], ["Cs", "4e", 0, 0, 0.1543], ["Cs", "4f", "1/3", "2/3", 0.0569], ["Cd", "2a", 0, 0, 0], ["Ni", "4f", "1/3", "2/3", 0.5912], ["Ni", "4f", "1/3", "2/3", 0.6974], ["F", "6h", 0.809, 0.618, 0.25], ["F", "12k", 0.1743, 0.3486, 0.5494], ["F", "12k", 0.4749, 0.9498, 0.6461]], "relaxed_in": "r²SCAN+U (U = 2.4 eV on Ni)", "starting_structure": "a calculated one from the Materials Cloud three-dimensional crystals database, as copied in the data set Massive Atomic Diversity"}, "values": {"band_gap_eV": 5.96, "gap_type": "direct", "valence_top_at": "Γ", "conduction_bottom_at": "Γ", "least_direct_gap_eV": 5.96, "sizes_of_the_largest_moments_within_atomic_spheres_μB": {"Ni": 1.76}}, "ground_state": {"method": "r²SCAN+U", "program": "dft", "energy_above_hull_meV_per_atom": 1, "band_gap_eV": 4.94, "magnetic_order": "antiferromagnetic"}, "run_times": {"this_property": ["HSE06 single point with band energies (50 atoms, 9 k-points, bands at 4 k-points, spin-polarised): 2.4 min on 32 vCPUs (AMD EPYC)."]}}